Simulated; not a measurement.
{"formula": "CrO(OH)", "space_group": "Pmn2_1", "property": "orbital make-up of the electronic states", "method": {"name": "r²SCAN+U (U = 1 eV on Cr), with Löwdin's projections of the states", "program": "our DFT code", "known_error": "In our tests on eleven compounds of Cr to Ni, VASP's U, which acts on other orbitals than our DFT code's, gave the d states 1 to 9 points more of the valence edge, in one made the lowest empty state another band's, and moved the d states' centre up by up to 0.4 eV and the anion's p down by up to 0.6 in the five where those were compared, while another choice of orbitals often changes a share by 10 to 60% of itself."}, "notes": ["Our DFT code projects the states on free atoms' orbitals, made orthogonal by Löwdin's method, and our own script averages over energy, so counts and shares are approximate.", "A shell's centre is the mean energy of the middle 80% of its filled states, over all its element's atoms, and its marks are the means around their 10% and 90% points. Its count includes its share of the bonds, so a formally empty shell has one too.", "What a shell has below the lowest energy that is counted, as in the 2s bands of N, O and F, is left out, so its count can be short.", "Energies are from the valence-band top, and states are counted down to −12 eV. A shell may have gaps between its marks, so its centre is a mean and needn't be a level. Weight in a distant band can pull a mark far out, and the centre too.", "The U lowers the filled states of the shell that it acts on and raises the empty ones, so these figures depend on its size.", "The shares of the highest filled and the lowest empty state are means over any states that are degenerate with them. Those within 0.3 eV can differ, since a flatter band nearby can outweigh that state.", "The rest of the states lies in shells that aren't named, such as most elements' outer s, or in no orbital, as between the atoms. Most metals' empty p shells aren't projected on, so their neighbours' counts and shares take in part of that weight.", "The remaining notes are on the crystal's structure and ground state.", "In our tests on oxides, the gap in r²SCAN with a U missed measured ones by 0.5 eV on average, and was about as often too wide as too narrow.", "r²SCAN+U can choose the wrong magnetic order, or give one to a crystal that really has none."], "values": {"filled_shells": {"Cr 3d": {"electrons_per_atom": 4.1, "centre_eV": -2.21, "lower_mark_eV": -5.4, "upper_mark_eV": -0.3}, "O 2p": {"electrons_per_atom": 5.0, "centre_eV": -3.96, "lower_mark_eV": -6.9, "upper_mark_eV": -1.5}, "H 1s": {"electrons_per_atom": 0.3, "centre_eV": -6.97, "lower_mark_eV": -7.9, "upper_mark_eV": -3.2}}, "shares_within_0.3_eV_of_the_valence_band_top_percent": {"Cr 3d": 58, "O 2p": 38, "H 1s": 1, "the rest": 3}, "shares_within_0.3_eV_of_the_conduction_band_bottom_percent": {"Cr 3d": 81, "O 2p": 9, "the rest": 10}, "shares_of_the_highest_filled_state_percent": {"Cr 3d": 55, "O 2p": 41, "H 1s": 1, "the rest": 3}, "shares_of_the_lowest_empty_state_percent": {"Cr 3d": 83, "O 2p": 6, "the rest": 11}}, "structure": {"cell": {"a": 2.957, "b": 4.338, "c": 4.88}, "sites": [["Cr", "2a", 0, 0.2344, 0], ["O", "2a", 0, 0.4886, 0.3544], ["O", "2a", 0, 1.0114, 0.65], ["H", "2a", 0, 0.2982, 0.4809]], "relaxed_in": "r²SCAN+U (U = 1 eV on Cr)", "starting_structure": "a measured one from the Crystallography Open Database"}, "ground_state": {"method": "r²SCAN+U", "program": "our DFT code", "energy_above_hull_meV_per_atom": 0, "magnetic_order": "antiferromagnetic"}, "run_times": {"this_property": ["Our DFT code, r²SCAN+U single point with density of states (16 atoms, 5×5×5 k-mesh, 12×12×12 k-mesh for the density of states, spin-polarised): 82 s on 16 vCPUs (AMD EPYC)."]}}